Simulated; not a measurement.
{"material": "amorphous Si₆₂Mg₁₇Y₁₁B₁₀ oxynitride with 20% N", "nominal_atomic_percent": {"B": 3.89, "Mg": 6.62, "N": 12.21, "O": 48.85, "Si": 24.14, "Y": 4.28}, "how_its_cells_were_made": "The learned potential PET-MAD-S 1.6 cooled 6 melts of about 100 atoms (starting temperature 4100 to 4400 K) at 110 to 120 K/ps, with its pressure corrected to DFT's, to 45% of their starting temperature, and then to 300 K in a few ps. VASP, in r²SCAN+rVV10 without spin, then relaxed each glass's atoms and volume at 0 K. Springs kept the hot anions from pairing. So fast a quench leaves more disorder than a real glass has, and the composition may really crystallise or unmix.", "caution": "Some of these results are doubtful; see the notes after them.", "cell": "Number 1 of 6. One cell's values scatter about the glass's.", "atoms_in_the_cell": {"B": 4, "Mg": 7, "N": 12, "O": 49, "Si": 24, "Y": 4}, "structure": {"method": "A learned potential's quench, last relaxed in r²SCAN+rVV10 by our DFT code.", "cubic_cell_side_angstrom": 10.531, "positions_angstrom": {"B": [[1.74, 7.14, 8.68], [1.05, 6.5, 0.24], [5.67, 2.63, 7.84], [0.21, 5.89, 4.78]], "Mg": [[3.8, 4.48, 2.04], [6.07, 4.34, 10.28], [2.84, 7.38, 3.27], [7.09, 8.77, 6.45], [4.63, 10.07, 3.71], [9.72, 10.09, 4.88], [4.0, 10.05, 0.98]], "N": [[8.96, 4.3, 6.62], [5.13, 1.54, 7.31], [7.56, 6.77, 5.76], [7.08, 9.95, 0.25], [8.73, 7.87, 10.01], [4.04, 6.61, 1.7], [0.02, 9.14, 2.98], [4.96, 5.9, 9.64], [2.2, 6.53, 9.92], [1.56, 0.33, 4.54], [5.63, 4.96, 5.64], [10.47, 3.18, 1.42]], "O": [[7.64, 1.06, 8.54], [10.34, 4.65, 4.27], [10.39, 5.84, 10.45], [8.15, 0.06, 3.61], [7.35, 2.33, 2.5], [5.06, 0.87, 2.12], [10.37, 6.39, 5.96], [2.71, 10.22, 7.17], [8.3, 10.38, 6.3], [6.47, 8.49, 8.52], [2.28, 7.03, 7.43], [1.13, 7.09, 1.49], [0.93, 6.67, 3.87], [6.61, 7.51, 0.84], [9.46, 3.35, 9.31], [7.87, 4.54, 4.15], [8.41, 5.81, 8.38], [2.61, 2.86, 0.96], [1.3, 0.78, 1.86], [6.13, 3.69, 8.37], [0.96, 1.75, 9.84], [9.05, 1.23, 0.27], [9.84, 1.82, 7.24], [0.66, 7.96, 8.85], [9.1, 2.33, 4.47], [4.05, 8.54, 10.19], [0.85, 4.01, 7.71], [9.65, 10.1, 8.66], [5.36, 3.63, 1.47], [4.66, 7.81, 6.94], [3.42, 6.39, 5.0], [1.75, 2.69, 3.51], [0.29, 9.38, 6.26], [4.0, 1.34, 4.72], [2.88, 9.39, 2.63], [3.0, 2.96, 8.75], [2.07, 2.37, 6.18], [8.99, 7.9, 7.34], [5.54, 10.02, 5.57], [7.9, 5.16, 0.29], [6.36, 6.21, 3.18], [2.68, 8.6, 5.22], [3.32, 4.51, 6.68], [6.55, 1.86, 4.94], [3.51, 0.73, 10.04], [6.52, 2.01, 0.08], [9.14, 6.89, 2.49], [3.67, 4.11, 3.9], [5.68, 8.67, 2.83]], "Si": [[7.6, 0.87, 10.15], [9.87, 3.39, 7.73], [0.09, 7.49, 2.69], [9.7, 8.5, 8.65], [7.08, 8.45, 10.03], [8.89, 0.55, 7.6], [2.56, 2.03, 10.0], [2.32, 3.45, 7.36], [2.4, 1.8, 4.71], [4.05, 4.84, 5.23], [9.08, 3.85, 5.04], [8.88, 6.3, 6.76], [1.33, 2.41, 1.98], [5.59, 7.2, 2.13], [5.93, 2.14, 1.62], [10.13, 2.4, 10.47], [6.77, 5.69, 4.7], [1.76, 9.81, 5.95], [8.85, 6.13, 9.93], [7.74, 1.58, 3.9], [3.88, 6.87, 10.43], [5.34, 1.09, 5.72], [1.42, 10.12, 2.97], [3.27, 7.46, 6.24]], "Y": [[4.42, 9.84, 8.32], [5.89, 6.02, 7.7], [8.04, 9.02, 2.12], [8.88, 4.62, 2.12]]}}, "density": {"method": "The volume that VASP's r²SCAN+rVV10 gave after the learned potential's quench.", "known_error": "It was 4% from the measured density (root mean square) in 45 oxide glasses and dense films.", "g_per_cm3": 3.12}, "thermal_conductivity": {"method": "Calculated by the harmonic theory of Allen and Feldman, in r²SCAN+rVV10 without spin, by our plane-wave PAW DFT code. That relaxed the cell's atoms again at its volume, to 0.003 eV/Å, and found its force constants by perturbation theory, at 500 eV and Γ. They were interpolated to 4×4×4 wavevectors, with the long-ranged forces of the Born charges. A mode's diffusivity sums its couplings to the others by the heat flux, and we gave that sum's delta function a Gaussian's standard deviation of 1.5 meV, which is four spacings of the lower half of the modes. The modes have Bose–Einstein statistics, and the structure is frozen at every temperature. Anharmonicity, the long free paths of sound waves, any electrons' heat and a film's interfaces are left out.", "known_error": "It usually reads low, and it failed its check on films. For about 55 bulk oxide glasses at room temperature, it gave a median 0.8 of the measured value, and 0.65 to 1.1 for eight in ten. About a quarter of those were measured as diffusivities, which we multiplied by our own heat capacities. For 19 oxide and nitride films the median was 0.8 too, but that range was 0.5 to 1.6, and it predicted the changes between one laboratory's films no better than assuming none. In–Zn and In–Ga–Zn oxides read 0.45 to 0.75, and no oxide of Hf or Zr could be checked. Other temperatures are nearly unchecked, and the cold values can be much lower still, as Si₃N₄'s was at 100 K.", "at_300_k_w_per_m_k": 0.991, "along_x_y_and_z_at_300_k_w_per_m_k": [0.931, 0.919, 1.12], "by_temperature_w_per_m_k": {"100 K": 0.464, "150 K": 0.669, "200 K": 0.813, "250 K": 0.915, "300 K": 0.991, "400 K": 1.09, "500 K": 1.15, "600 K": 1.19}}, "dielectric_response": {"method": "Perturbation theory in r²SCAN+rVV10 by our DFT code, on a shifted 2×2×2 mesh, with the ions' part from the harmonic modes at Γ. One soft mode can dominate that part in a cell.", "known_error": "These weren't themselves checked against measurements. In 356 oxide cells both constants were a median 2% above those of a method in VASP, whose static constant erred by about 25% against measured oxides. That one was 1.6 to 1.8 times too high for five of nine films with much La or Zr, and only 0.4 to 0.6 of the four highest measured constants, those of Nb₂O₅, SrTa₂O₆, LaLuO₃ and a bismuth borate.", "electronic_dielectric_constant": 3.02, "static_dielectric_constant": 8.74, "mean_born_charges_e": {"B": 2.21, "Mg": 2.14, "N": -2.18, "O": -1.83, "Si": 3.24, "Y": 3.65}}, "notes_on_the_results": {"caution": ["In this cell, as last relaxed in r²SCAN+rVV10 by our DFT code, boron has only two neighbours within 2 Å at 1 of 4 sites. The learned potential's fast quench often leaves such atoms, which a real glass needn't have. In r²SCAN+rVV10, cells with them typically have a harmonic mode at 1,800 to 2,100 cm⁻¹, which cells without them lack."]}, "run_times": ["r²SCAN+rVV10 relaxation, perturbation theory with a field and Allen–Feldman sums in our DFT code (100 atoms): 451 s on 16 vCPUs (AMD EPYC)."]}